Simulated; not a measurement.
{"formula": "TaCr3Ga2C2", "space_group": "P3m1", "property": "Bader charges", "method": {"name": "r²SCAN, with Bader's analysis of the density", "program": "our DFT code", "known_error": "In our tests on over 100 crystals, our DFT code's and VASP's mean charges of an element differed by 0.01 e in the median, and by about 0.3 e at most, in perchlorates, where our DFT code's match a calculation with all the electrons."}, "notes": ["Sites are numbered by element in the order of the structure's list, and are given only where an element's atoms differ by 0.05 e or more.", "A Bader charge is not an oxidation state: in a salt it's usually smaller, and in an alloy it also counts how the atoms share the space.", "Our own script averages the atoms' charges, and gives any maximum of the density on a bond between two like atoms of a non-metal or metalloid to those atoms.", "Electrons between the atoms, as in an electride, count as an atom's unless the density has a maximum there.", "The values leave out spin–orbit coupling.", "The remaining notes are on the crystal's structure and ground state.", "r²SCAN puts the magnetic metals Cr, Fe and Co too low in energy beside many of their compounds, so one that has been made can seem unstable, most of all where that element is among its competing phases.", "r²SCAN can give a metal moments that are too large, or that the real one lacks, and can choose the wrong order."], "caution": "The crystal's structure or ground state is in some doubt; see the notes after the results.", "values": {"mean_charges_e": {"Ta": 1.23, "Cr": 1.05, "Ga": -0.5, "C": -1.68}, "charges_of_unlike_sites_e": {"Ga1": -0.45, "Ga2": -0.55, "C1": -1.61, "C2": -1.76}, "mean_basin_volumes_Å3": {"Ta": 13.8, "Cr": 9.8, "Ga": 18.2, "C": 10.4}}, "structure": {"cell": {"a": 3.008, "c": 12.812}, "sites": [["Ta", "1a", 0, 0, 0], ["Cr", "1a", 0, 0, 0.3374], ["Cr", "1b", "1/3", "2/3", 0.4966], ["Cr", "1b", "1/3", "2/3", 0.8205], ["Ga", "1a", 0, 0, 0.6588], ["Ga", "1b", "1/3", "2/3", 0.1735], ["C", "1c", "2/3", "1/3", 0.4169], ["C", "1c", "2/3", "1/3", 0.8955]], "relaxed_in": "r²SCAN", "starting_structure": "a calculated one from the Open Quantum Materials Database"}, "ground_state": {"method": "r²SCAN", "program": "our DFT code", "energy_above_hull_meV_per_atom": 49, "magnetic_order": "ferrimagnetic", "kind_of_order_is_decided_in_this_method": false}, "notes_on_the_results": {"notes": ["The remaining notes are on the crystal's structure and ground state.", "The magnetic order is undecided, since the lowest states are too close to rank with confidence."]}, "run_times": {"this_property": ["Our DFT code, r²SCAN single point with Bader charges (8 atoms, 1,156 k-points, spin-polarised): 29 s on 16 vCPUs (AMD EPYC)."]}}